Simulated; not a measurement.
{"formula": "Ba2LaFeO6", "space_group": "Fm-3m", "property": "refractive index and optical absorption", "method": {"name": "r²SCAN+U by independent particles, moved to HSE06's gap, without excitons, local fields, phonons or spin–orbit coupling", "program": "dft", "known_error": "We have no test on magnets, and in our tests on 54 other crystals with direct gaps over 1.2 eV, it missed the refractive index measured below the gap by 3% on average."}, "notes": ["In a magnet one shift for all transitions is crude, and those within an ion's own shell, which colour many such crystals, are missing. Its magnetic order, with its orbitals, has less symmetry than the given structure, and so adds to any difference between polarisations. Domains, or warmth, would average that part out. r²SCAN+U misplaces the f levels of La, so the transitions from or to them are unreliable.", "The onsets share the error of HSE06's gap. In our tests on 44 magnetic insulators of 3d metals, HSE06 missed the measured gap, mostly an edge of absorption, by 0.7 eV on average, and was usually too wide.", "The remaining notes are on the crystal's structure and ground state.", "In our tests on oxides, the gap in r²SCAN with a U missed measured ones by 0.5 eV on average, and was about as often too wide as too narrow.", "r²SCAN+U can choose the wrong magnetic order, or give one to a crystal that really has none."], "caution": "Some of these results are doubtful; see the notes after them.", "values": {"refractive_index_at_long_wavelengths": 2.42, "electronic_permittivity": 5.88, "refractive_index_at_589_nm": 2.68, "abbe_number": null, "onset_of_direct_absorption_at_1_per_μm_eV": 2.72, "onset_above_band_gap_eV": 0.06, "onset_of_direct_absorption_at_10_per_μm_eV": 2.87, "direct_absorption_at_589_nm_per_μm": 0, "efficiency_of_an_ideal_solar_cell_0.5_μm_thick_by_direct_absorption_percent": 8.5}, "structure": {"cell": {"a": 8.406}, "sites": [["Ba", "8c", 0.25, 0.25, 0.25], ["La", "4a", 0, 0, 0], ["Fe", "4b", 0.5, 0.5, 0.5], ["O", "24e", 0.2767, 0, 0]], "relaxed_in": "r²SCAN+U (U = 2.5 eV on Fe)", "starting_structure": "a calculated one from the Alexandria database"}, "ground_state": {"method": "r²SCAN+U", "program": "dft", "energy_above_hull_meV_per_atom": 39, "magnetic_order": "antiferromagnetic"}, "notes_on_the_results": {"notes": ["Every transition is moved up by 1.08 eV, which makes the least direct gap 2.66 eV, as in HSE06. That is also its band gap.", "The transition across r²SCAN+U's least direct gap is forbidden or nearly so: its Kane energy 2|p|²/m is under 0.01 eV. The first transition at that point whose mean Kane energy is 1 eV or more lies 0.48 eV higher.", "Up to 10 eV, the mean ε₂, smoothed, has peaks of 8.7 at 3.3 eV, 5.4 at 4.4 eV, 6.4 at 5.2 eV and 5.8 at 7.7 eV.", "The mean index rises by 0.3316 from 656 to 486 nm, for an Abbe number of 5.1, which doesn't count, since the crystal absorbs at or near those wavelengths.", "Sunlight (AM1.5G) offers 4.4 mA/cm² above the band gap of 2.66 eV, of which a film 500 nm thick on a mirror, with no reflection at its front, absorbs 3.9. With only the radiative loss of a perfect absorber with that gap, a film's efficiency would be 8.5%.", "The order of its spins splits polarisations that the given structure makes alike, so the spread of the onsets is unsure, and the birefringence may owe something to that order.", "The remaining notes are on the crystal's structure and ground state.", "In rougher runs, whose k-points may differ, another magnetic order has nearly the lowest one's energy, and a gap in r²SCAN+U that is about 0.5 eV narrower."]}, "run_times": {"this_property": ["HSE06 single point with band energies (20 atoms, 36 k-points, bands at 3 k-points, spin-polarised): 64 s on 16 vCPUs (AMD EPYC).", "r²SCAN+U single point with independent-particle optics, 2 runs (20 atoms, 256 k-points, spin-polarised): 38 s (1 k-point for the optics, 84 empty bands) and 21 min (117 empty bands) on 16 vCPUs (AMD EPYC).", "Together these used 6.0 vCPU-hours."]}}